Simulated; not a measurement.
{"formula": "MgScAlS4", "space_group": "Imma", "property": "relaxed structure and formation energy", "method": {"name": "r²SCAN", "program": "dft", "known_error": "On compounds other than oxides and halides in our tests, it missed measured formation enthalpies by 0.06 eV per atom and volumes by 1.6% on average. Its competing phases and elements may have used any of our builds. Put on one zero, their energies agreed within 0.13 meV per atom in nine of ten, but about one magnetic run in fifty ended in another state."}, "notes": ["A learned potential took the relaxation's first steps, and DFT finished it. No distortion of lower symmetry was looked for, except any that an order of spins or orbitals brings, so the crystal may be unstable against one.", "The hull is built from a list of measured and predicted phases of these elements, in the same method. Most of those were relaxed by a learned potential and then loosely by DFT, which in a few left the potential's cell as it was.", "In our tests the cohesive energies of 22 transition metals missed by 0.4 eV per atom on average, and a compound carries its elements' errors in proportion.", "A label such as S1 counts that element's sites, in the structure's order.", "Our list of phases has no other structure of this formula, so none was compared.", "The gap in r²SCAN is typically 20 to 30% too narrow, by our tests."], "structure": {"cell": {"a": 7.319, "b": 7.353, "c": 10.398}, "sites": [["Mg", "4c", 0.25, 0.25, 0.25], ["Sc", "4a", 0, 0, 0], ["Al", "4e", 0, 0.25, 0.6321], ["S", "8h", 0, 0.0058, 0.2465], ["S", "8i", 0.2475, 0.25, 0.0002]], "relaxed_in": "r²SCAN", "before_relaxation": {"source": "a calculated one from the Alexandria database", "space_group": "Imma", "cell": {"a": 7.354, "b": 7.378, "c": 10.453}, "sites": [["Mg", "4c", 0.25, 0.25, 0.25], ["Sc", "4a", 0, 0, 0], ["Al", "4e", 0, 0.25, 0.6324], ["S", "8h", 0, 0.0062, 0.246], ["S", "8i", 0.2473, 0.25, 0]]}}, "values": {"formation_energy_eV_per_atom": -1.701, "energy_above_hull_meV_per_atom": 30, "cohesive_energy_eV_per_atom": 4.72, "band_gap_eV": 1.48, "gap_is_direct": true, "least_direct_gap_eV": 1.48, "density_g_per_cm3": 2.66, "volume_Å3_per_atom": 19.99, "magnetic_order": "none", "dimensions_of_bonding": 3, "is_polar": false, "nearest_neighbours_Å": {"Al–S": 2.27, "Mg–S": 2.56, "Sc–S": 2.56}, "neighbours": {"Mg": "6 S (4 at 2.56 and 2 at 2.60 Å) [MgS₆ octahedron]", "Sc": "6 S (2 at 2.56 and 4 at 2.58 Å) [ScS₆ octahedron]", "Al": "4 S (2 at 2.27 and 2 at 2.30 Å) [AlS₄ tetrahedron]", "S1": "1 Al at 2.27 Å, 1 Sc at 2.56 Å and 2 Mg at 2.56 Å", "S2": "1 Al at 2.30 Å, 2 Sc at 2.58 Å and 1 Mg at 2.60 Å"}, "shortest_distances_of_other_pairs_Å": {"Mg–Mg": 3.66, "Mg–Sc": 3.67, "Sc–Sc": 3.68}, "lowest_mixture_of_other_formulas": [{"formula": "MgAl2S4", "space_group": "Pnma", "share_of_atoms": 0.5, "formation_energy_eV_per_atom": -1.401, "structure_is_from": "the Materials Project"}, {"formula": "MgSc2S4", "space_group": "Fd-3m", "share_of_atoms": 0.5, "formation_energy_eV_per_atom": -2.062, "structure_is_from": "the Materials Project"}], "energy_above_that_mixture_meV_per_atom": 30}, "notes_on_the_results": {"notes": ["Through its 6 S, Mg shares edges with 2 Mg and 4 Sc, and corners with 6 Al. Through its 6 S, Sc shares edges with 4 Mg and 2 Sc, and corners with 6 Al. Through its 4 S, Al shares corners with 6 Mg and 6 Sc.", "The formation energy is relative to hcp Mg, hcp Sc (ferromagnetic in r²SCAN, unlike the real metal; the moments lower that metal by about 40 meV per Sc atom), fcc Al and orthorhombic S₈.", "No moments survive from a start with parallel spins.", "The band gap is direct, at Γ."]}, "run_times": {"relaxation_and_ground_state": ["The learned potential PET-MAD, first guess at the structure, which DFT may not use (14 atoms): 10 s on 4 vCPUs (AMD EPYC).", "r²SCAN single point, 2 runs (14 atoms): 11 s (45 k-points, spin-polarised) and 13 s (5×5×5 k-mesh) on 4 vCPUs (AMD EPYC).", "r²SCAN relaxation (14 atoms, 45 k-points, 4 steps): 11 s on 4 vCPUs (AMD EPYC).", "r²SCAN single point with band energies (14 atoms, 45 k-points, bands at 54 k-points): 9 s on 16 vCPUs (AMD EPYC).", "r²SCAN single point with band energies (14 atoms, 45 k-points, bands at 4 k-points): 7 s on 4 vCPUs (AMD EPYC).", "Together these used 5.9 vCPU-minutes."]}}